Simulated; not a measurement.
{"formula": "Au2InAl2", "space_group": "P6_3/mmc", "property": "optical response and colour of a metal", "method": {"name": "r²SCAN", "program": "dft", "known_error": "In our tests on 21 metals, its reflectance near 633 nm missed the measured one by 4 percentage points in the median, but by 19 to 28 in copper, TiN and AuAl₂, and in an earlier test by 38 in VN."}, "notes": ["The spectrum is that of independent particles, without local fields or spin–orbit coupling. The free electrons' damping isn't calculated, but taken as 0.1 eV. The transitions between bands are smeared by 0.1 eV, and their lifetimes, which would smooth peaks and dips, are left out.", "A reflectance is a flat surface's at normal incidence, and the colour is that of its mirror reflection in daylight. They and ε are means over polarisations. The film is free-standing and has that mean ε, and the sunlight is AM1.5G. The sphere is far smaller than the wavelength, and a value for a range is a mean over photon energy. The dip is the lowest clear local minimum from 390 to 750 nm, and its place is only rough.", "r²SCAN puts the filled d bands of Au too high, so any transitions from them begin too low, in a true metal by some tenths of an eV.", "The lowest plasmon is taken as the first energy at which ε₁ rises through zero with an ε₂ under 2, or under 5 if that zero is sharp. The strongest peak of energy loss can lie far higher. Over 8 eV ε₁ often grazes zero, so the plasmon can be many eV wide, and another zero could have counted. Its energy hasn't been tested against measurement."], "values": {"unscreened_plasma_energy_of_free_electrons_eV": 6.48, "least_unscreened_plasma_energy_over_polarisations_eV": 5.5, "polarisation_of_plasmon_and_onset": "across c", "lowest_plasmon_eV": 8.98, "interband_onset_eV": null, "reflectance_percent": {"450 nm": 67, "550 nm": 57, "633 nm": 58, "650 nm": 60}, "permittivity_at_633_nm": {"ε1": -4.6, "ε2": 14}, "dip_in_reflectance": {"wavelength_nm": 570, "reflectance_percent": 56}, "interband_ε2": {"0.5 eV": 74, "0.75 eV": 59, "1 eV": 50, "1.25 eV": 25, "1.5 eV": 14, "2 eV": 14, "3 eV": 14, "5 eV": 3.7}, "plasmonic_quality_−ε1/ε2_at_633_nm": 0.34, "colour_CIELAB": {"L*": 80, "a*": 3, "b*": -7, "C*": 8}, "sunlight_absorbed_by_an_opaque_piece_percent": 28, "daylight_through_a_10_nm_film_percent": 24, "width_of_hyperbolic_range_eV": 0.0, "absorption_of_a_small_sphere_in_water_um2_per_um3": {"400 to 700 nm": 13, "700 to 1350 nm": 3.7}, "mean_interband_ε2_from_800_to_2500_nm": 42}, "structure": {"cell": {"a": 4.22, "c": 12.809}, "sites": [["Au", "4f", "1/3", "2/3", 0.134], ["In", "2b", 0, 0, 0.25], ["Al", "4f", "1/3", "2/3", 0.5655]], "relaxed_in": "r²SCAN", "starting_structure": "a calculated one, made by putting other elements into a structure from the Materials Project or the Crystallography Open Database and relaxing it with the learned potential PET-OMat"}, "ground_state": {"method": "r²SCAN", "program": "dft", "energy_above_hull_meV_per_atom": 15, "magnetic_order": "none"}, "notes_on_the_results": {"notes": ["The free electrons' plasma energy is 6.48 eV (6.9 across c and 5.5 along c). The plasmon is given for light polarised across c, where the crystal conducts best. With the transitions between bands, the lowest plasmon lies at 8.98 eV, where that polarisation's ε₁ rises through zero and ε₂, with the free electrons' part, is 1.8.", "Up to 8 eV, the mean ε₂ of the transitions between bands has local peaks of 23 at 2.6 eV and 8.4 at 4.2 eV. For light polarised across c, the ε₂ of the transitions between bands is already over 1 at 0.3 eV, the lowest energy that is looked at, so no onset is given. A clear window, in which it stays under 1 just above the plasmon, is looked for only where the plasmon lies under 5 eV.", "At 633 nm, by axis, ε is −8.8 + 13i across c and 3.7 + 15i along c. Depending on the polarisation, it reflects 64% across c and 46% along c, a contrast of 18 points.", "Between 0.5 and 5 eV, a small sphere of it in water absorbs with its most prominent peak at 3.92 eV, where its cross-section for each volume is 64 μm² per μm³ and ε is −3.7 + 5.5i for the polarisation that absorbs most. By 5 eV that cross-section has risen further, to 137. The sphere's plasmon needs ε₁ near −3.5 and a small ε₂.", "From 1.85 eV to 2.58 eV, ε₁ is negative for one polarisation and positive for another. But to count as hyperbolic it has to be larger in size than ε₂ in both, and no such range is 0.05 eV wide. Within that stretch it comes nearest at 2.04 eV, where ε is −7.6 + 14i across c and 6.0 + 18i along c."]}, "run_times": {"this_property": ["r²SCAN single point with independent-particle optics (10 atoms, 400 k-points, 118 bands, k·p interpolation between the k-points): 84 s on 4 vCPUs (AMD EPYC)."]}}